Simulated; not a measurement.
{"material": "amorphous SiO₂/largely crystalline HfO₂ with an oxide layer of 50% Ba and 50% Nd", "family": "dipole layers between amorphous silica and largely crystalline hafnia", "design": {"dopant": "Ba", "codopant": "Nd", "share": 50}, "added_cations_1e14_per_cm2": {"Ba": 3.63, "Nd": 3.63}, "method": "Learned potentials made this structure. NEP89 quenched the two films, and PET-MAD relaxed them, and then, with every mass set to 25 u, melted the middle of the stack at 5000 K, held it at 3200 K for 4.5 ps, cooled it to 1400 K in 9 ps and then to 100 K, and relaxed it. r²SCAN in our DFT code at 500 eV (PAW, Γ point, dipole correction) then relaxed it for up to 12 steps, towards 0.12 eV/Å. Atoms tagged 0 stayed where the potentials put them, and those tagged 2 moved as one body. The undoped stacks' and crystalline oxides' values were calculated beforehand in our DFT code, with the same PAW files. A threshold shift is the vacuum step of a blank, which is the same stack with a layer of HfO₂, less this stack's. The learned potential is poor for open 4f shells, so it melted La in place of Nd, and only the DFT relaxation tells the two apart. There Nd is trivalent, with its 4f electrons held in the core, so their levels are left out of the gap.", "check_against_measurements": "This method missed its check: for six elements, differences between mean shifts were 0.32 V off, where 0.25 was allowed and predicting no change gives 0.44. That supports a large change's direction, and not its size. The other quantities are unchecked. No measured shift was compared for Ba. No measured shift was compared for Nd.", "limits": "There is no silicon channel, gate metal or fixed charge, and the layer was put at the interface by hand. The potentials have no explicit long-range electrostatics. PET-MAD's energies favour large dipoles more than r²SCAN's do, so it probably exaggerates differences between layers. The slab's free faces can set its gap. The melt's height is fixed by an assumed volume for each oxide, which the added thickness mostly repeats.", "note": "This is one small glass. Its step scatters from glass to glass by 0.6 to 1.2 V, depending on the layer, so only the mean of many is a prediction. A state's shares are as our DFT code divides it among the atoms, and another division would give other shares.", "caution": "Some of these results are doubtful; see the notes after them.", "zero_of_the_shifts": "The blank only adds HfO₂ to HfO₂, which should shift nothing, yet its vacuum step lies 0.26 ± 0.05 V from that of the stack with no layer, for an unknown cause. So the zero of these shifts is unsure by about that much, and those from the blank were mostly more negative than the measured ones.", "threshold_shift_of_all_cells_V": {"mean": -1.04, "standard_error": 0.076, "cells": 128, "mean_from_the_stack_with_no_layer": -0.775}, "r2SCAN": {"vacuum_step_hafnia_less_silica_eV": -1.974, "slab_gap_eV": 3.55, "highest_filled_state_shares": {"O": 0.95, "Si": 0.04, "Hf": 0.0, "Ba": 0.01, "Nd": 0.0}, "lowest_empty_state_shares": {"O": 0.39, "Si": 0.0, "Hf": 0.61, "Ba": 0.0, "Nd": 0.0}, "threshold_shift_V": 0.356, "largest_force_left_eV_per_angstrom": 0.741, "dopants": {"Ba": {"effective_coordination_number": 5.71, "oxygen_bond_angstrom": 2.714, "share_of_its_oxygens_on_Si": 0.55, "share_of_its_oxygens_on_Hf": 0.45}, "Nd": {"effective_coordination_number": 5.43, "oxygen_bond_angstrom": 2.383, "share_of_its_oxygens_on_Si": 0.38, "share_of_its_oxygens_on_Hf": 0.62}}, "Si_O_Si_bridges": 43, "oxygens_on_one_Si": 10, "O_O_bonds": 0}, "structure_from_the_learned_potentials": {"cell_angstrom": [10.5, 10.5, 29.0], "elements": "O O O O Si O Si O O O O O Si O O Si Si Si O Si Si O O O Si O Si O O Si O O O Si O O O O O Si Si O O Si O O O O O Si Si O O O O O O Si Si O Si O O O Si Si O O Si O O Si O O Hf Hf O O O O O O O O O Hf Hf O Hf O Hf Hf Hf Hf O O Hf O Hf O O O O O O O O Hf Hf O Hf Hf Hf O O O Hf O O O O O O Hf O Hf O O O O O O Hf Hf O O O Hf O O O O Hf Hf O Ba Nd Ba O Nd O Ba O Ba O O O O O Nd O Nd", "tags": "101100001101111010111001000011101101111100010001011101000000111001010010112112121122211212111222212212111212222211222221211211111212212111122212111111111111111111", "positions_angstrom": [[3.615, 7.733, 10.346], [8.443, 6.073, 7.579], [5.729, 2.667, 13.789], [3.917, 7.982, 13.07], [9.724, 2.888, 8.06], [2.887, 0.908, 7.764], [4.263, 3.494, 6.732], [10.034, 6.24, 5.569], [0.904, 9.152, 9.802], [0.064, 8.66, 12.296], [4.219, 4.968, 6.066], [1.836, 4.249, 12.309], [3.323, 1.878, 9.011], [5.471, 5.986, 9.873], [0.852, 5.996, 13.869], [7.697, 0.242, 5.59], [9.51, 3.0, 13.696], [8.454, 5.959, 5.946], [8.475, 0.343, 11.35], [2.778, 3.79, 11.066], [5.635, 2.837, 12.216], [3.634, 6.554, 7.927], [2.22, 6.694, 5.763], [9.526, 2.715, 12.091], [1.938, 1.7, 6.678], [7.77, 4.581, 5.355], [6.352, 8.117, 5.849], [4.83, 7.526, 5.705], [9.904, 6.663, 9.902], [5.64, 0.313, 10.464], [7.901, 5.026, 9.9], [3.028, 2.708, 5.976], [8.899, 8.868, 8.784], [9.107, 5.64, 8.988], [8.655, 2.882, 6.873], [9.413, 1.987, 9.422], [2.49, 9.705, 11.771], [6.165, 1.568, 11.353], [2.298, 2.572, 10.094], [9.54, 1.44, 10.991], [7.491, 9.409, 8.233], [9.236, 10.458, 5.146], [0.541, 7.594, 7.664], [0.891, 9.669, 11.347], [6.641, 9.567, 5.117], [3.904, 3.24, 8.325], [10.012, 4.357, 8.695], [6.598, 10.002, 9.464], [6.643, 8.289, 7.432], [3.927, 6.358, 9.53], [6.715, 5.549, 10.835], [5.094, 9.682, 11.521], [7.672, 0.173, 7.224], [2.825, 4.654, 14.949], [0.144, 10.117, 7.431], [0.609, 8.67, 5.262], [5.844, 3.1, 6.561], [0.024, 8.908, 8.512], [0.727, 7.261, 6.063], [7.322, 1.73, 5.038], [1.577, 4.552, 13.946], [0.506, 0.744, 11.316], [3.046, 5.168, 10.234], [1.306, 0.767, 5.506], [0.179, 10.134, 5.801], [3.767, 8.69, 11.656], [0.671, 2.4, 7.479], [6.32, 4.246, 11.746], [3.73, 6.478, 6.33], [7.495, 7.1, 5.303], [4.372, 0.92, 9.712], [7.357, 3.101, 5.944], [7.37, 9.068, 19.735], [2.895, 1.66, 16.567], [7.362, 7.061, 23.534], [0.897, 3.404, 19.705], [7.132, 1.603, 19.175], [8.51, 1.811, 23.962], [10.365, 3.456, 18.021], [8.836, 3.562, 22.149], [9.644, 6.004, 16.427], [10.089, 8.767, 20.331], [3.26, 5.308, 23.96], [0.862, 3.558, 21.956], [0.823, 8.81, 23.915], [0.555, 0.104, 19.836], [8.891, 8.716, 18.406], [8.511, 8.809, 23.962], [6.252, 3.385, 19.777], [6.111, 3.563, 21.95], [3.714, 8.641, 18.552], [3.62, 1.91, 18.345], [1.0, 7.256, 19.717], [7.362, 3.561, 23.536], [3.266, 8.815, 23.959], [6.07, 8.812, 23.904], [4.702, 8.813, 22.429], [7.928, 4.29, 19.654], [9.954, 8.812, 22.44], [3.265, 1.812, 23.958], [0.141, 7.701, 18.005], [3.581, 3.561, 22.141], [9.964, 10.477, 18.163], [2.053, 9.186, 19.546], [2.699, 3.817, 18.859], [3.586, 7.062, 22.149], [7.713, 8.895, 16.853], [4.701, 1.813, 22.429], [7.365, 0.06, 23.536], [0.821, 1.813, 23.917], [9.953, 1.812, 22.441], [2.115, 3.56, 23.539], [6.085, 0.13, 19.848], [4.685, 0.042, 18.338], [8.834, 7.064, 22.144], [6.065, 5.312, 23.906], [2.115, 7.061, 23.54], [6.112, 7.06, 21.948], [0.864, 7.064, 21.955], [5.284, 5.334, 20.078], [3.585, 0.064, 22.142], [10.169, 1.861, 20.396], [2.757, 6.798, 18.848], [2.12, 0.061, 23.541], [7.64, 4.433, 16.753], [6.41, 7.1, 19.84], [5.161, 3.267, 18.007], [1.866, 1.478, 19.212], [4.794, 1.818, 20.336], [0.818, 5.316, 23.908], [8.153, 6.784, 18.871], [8.508, 5.314, 23.959], [4.699, 5.311, 22.431], [5.886, 8.394, 16.186], [6.069, 1.814, 23.903], [4.897, 8.692, 20.295], [0.14, 5.361, 19.992], [8.995, 4.969, 18.124], [5.868, 9.903, 14.986], [8.838, 0.061, 22.15], [0.864, 0.06, 21.96], [6.113, 0.06, 21.949], [8.126, 5.753, 15.214], [9.949, 5.314, 22.435], [3.812, 8.524, 16.539], [6.762, 1.914, 15.996], [9.752, 6.414, 12.116], [4.671, 5.678, 13.47], [0.551, 3.303, 14.323], [0.425, 7.79, 15.398], [7.202, 6.679, 11.87], [7.583, 9.285, 12.914], [8.921, 7.359, 14.251], [3.418, 10.474, 14.455], [9.036, 1.86, 14.731], [5.406, 7.346, 18.122], [4.076, 3.188, 11.826], [6.246, 6.648, 15.303], [0.968, 10.006, 15.403], [3.973, 5.259, 17.638], [8.71, 4.436, 13.825], [0.472, 1.435, 16.342]]}, "structure_after_r2SCAN": {"cell_angstrom": [10.5, 10.5, 29.0], "elements": "O O O O Si O Si O O O O O Si O O Si Si Si O Si Si O O O Si O Si O O Si O O O Si O O O O O Si Si O O Si O O O O O Si Si O O O O O O Si Si O Si O O O Si Si O O Si O O Si O O Hf Hf O O O O O O O O O Hf Hf O Hf O Hf Hf Hf Hf O O Hf O Hf O O O O O O O O Hf Hf O Hf Hf Hf O O O Hf O O O O O O Hf O Hf O O O O O O Hf Hf O O O Hf O O O O Hf Hf O Ba Nd Ba O Nd O Ba O Ba O O O O O Nd O Nd", "tags": "101100001101111010111001000011101101111100010001011101000000111001010010112112121122211212111222212212111212222211222221211211111212212111122212111111111111111111", "positions_angstrom": [[3.684, 7.66, 10.495], [8.443, 6.073, 7.579], [5.116, 2.758, 13.604], [3.873, 8.129, 13.188], [9.724, 2.888, 8.06], [2.887, 0.908, 7.764], [4.263, 3.494, 6.732], [10.034, 6.24, 5.569], [0.888, 9.173, 9.806], [0.216, 8.742, 12.354], [4.219, 4.968, 6.066], [1.939, 4.154, 12.33], [3.294, 1.882, 9.01], [5.35, 5.799, 9.892], [0.569, 6.09, 13.51], [7.697, 0.242, 5.59], [9.199, 3.246, 13.374], [8.454, 5.959, 5.946], [8.51, 0.27, 11.262], [2.651, 3.823, 10.906], [5.463, 2.849, 12.061], [3.634, 6.554, 7.927], [2.22, 6.694, 5.763], [9.386, 2.772, 11.846], [1.938, 1.7, 6.678], [7.77, 4.581, 5.355], [6.352, 8.117, 5.849], [4.83, 7.526, 5.705], [9.907, 6.694, 9.815], [5.635, 0.302, 10.451], [7.867, 5.063, 9.882], [3.028, 2.708, 5.976], [8.897, 8.876, 8.789], [9.099, 5.632, 8.974], [8.655, 2.882, 6.873], [9.393, 1.918, 9.335], [2.559, 9.78, 11.633], [6.166, 1.54, 11.392], [2.155, 2.574, 9.991], [9.513, 1.418, 10.894], [7.491, 9.409, 8.233], [9.236, 10.458, 5.146], [0.541, 7.594, 7.664], [0.939, 9.729, 11.323], [6.641, 9.567, 5.117], [3.904, 3.24, 8.325], [10.012, 4.357, 8.695], [6.554, 10.02, 9.411], [6.643, 8.289, 7.432], [3.865, 6.336, 9.532], [6.647, 5.474, 10.826], [5.162, 9.666, 11.528], [7.672, 0.173, 7.224], [2.423, 4.944, 14.905], [0.144, 10.117, 7.431], [0.609, 8.67, 5.262], [5.844, 3.1, 6.561], [0.024, 8.908, 8.512], [0.727, 7.261, 6.063], [7.322, 1.73, 5.038], [1.284, 4.686, 13.771], [0.508, 0.799, 11.33], [2.806, 5.249, 10.146], [1.306, 0.767, 5.506], [0.179, 10.134, 5.801], [3.822, 8.756, 11.715], [0.671, 2.4, 7.479], [6.341, 4.166, 11.755], [3.73, 6.478, 6.33], [7.495, 7.1, 5.303], [4.333, 0.95, 9.772], [7.357, 3.101, 5.944], [6.517, 9.258, 19.114], [2.141, 2.027, 16.02], [6.518, 7.244, 22.897], [0.047, 3.601, 19.096], [6.295, 1.789, 18.592], [7.666, 1.994, 23.325], [9.493, 3.589, 17.448], [7.992, 3.745, 21.512], [9.114, 6.126, 15.964], [9.214, 8.968, 19.688], [2.416, 5.49, 23.322], [0.018, 3.741, 21.319], [-0.021, 8.993, 23.278], [-0.305, 0.276, 19.18], [7.969, 8.966, 17.702], [7.668, 8.992, 23.325], [5.441, 3.597, 19.187], [5.267, 3.746, 21.312], [2.879, 8.826, 17.904], [2.798, 2.135, 17.797], [0.119, 7.493, 19.03], [6.519, 3.744, 22.898], [2.422, 8.997, 23.321], [5.226, 8.995, 23.266], [3.858, 8.996, 21.792], [7.069, 4.545, 19.039], [9.11, 8.994, 21.803], [2.421, 1.994, 23.321], [-0.696, 8.067, 17.338], [2.738, 3.744, 21.504], [9.035, 10.746, 17.554], [1.226, 9.376, 18.944], [1.88, 3.97, 18.361], [2.742, 7.244, 21.512], [6.717, 9.199, 16.237], [3.858, 1.996, 21.791], [6.521, 0.242, 22.898], [-0.023, 1.995, 23.28], [9.109, 1.995, 21.804], [1.271, 3.742, 22.902], [5.226, 0.303, 19.22], [3.808, 0.243, 17.726], [7.991, 7.247, 21.507], [5.221, 5.495, 23.269], [1.271, 7.244, 22.902], [5.268, 7.242, 21.31], [0.02, 7.247, 21.318], [4.434, 5.535, 19.468], [2.741, 0.247, 21.505], [9.369, 2.036, 19.784], [1.831, 7.018, 18.096], [1.276, 0.243, 22.903], [6.963, 4.696, 16.054], [5.571, 7.303, 19.158], [4.375, 3.469, 17.428], [0.955, 1.631, 18.422], [3.95, 1.995, 19.725], [-0.026, 5.498, 23.27], [7.314, 7.013, 18.18], [7.664, 5.497, 23.321], [3.855, 5.493, 21.794], [4.926, 8.608, 15.328], [5.225, 1.997, 23.265], [4.058, 8.869, 19.651], [-0.71, 5.564, 19.333], [8.212, 5.188, 17.501], [5.083, 10.357, 14.548], [7.994, 0.244, 21.512], [0.02, 0.243, 21.322], [5.269, 0.243, 21.312], [7.67, 6.063, 14.63], [9.105, 5.497, 21.797], [2.882, 8.7, 15.892], [6.206, 2.086, 15.824], [9.489, 6.809, 11.956], [4.346, 5.643, 13.118], [0.22, 3.449, 14.086], [0.137, 8.07, 15.017], [7.03, 6.628, 11.867], [7.548, 10.052, 13.351], [8.59, 7.754, 13.988], [2.781, 11.213, 13.926], [8.506, 2.17, 14.374], [4.54, 7.519, 17.443], [4.107, 3.301, 11.307], [5.803, 6.906, 14.771], [0.273, 10.281, 14.957], [3.156, 5.434, 17.083], [8.545, 4.732, 13.37], [-0.189, 1.674, 15.952]]}, "notes_on_the_results": {"known_limit": "Where our DFT code holds a lanthanide's 4f shell in the core, it uses pslibrary's PAW files with an added f projector. That projector was set by agreement with VASP, so a repeat in VASP isn't wholly independent. "}, "run_times": ["melt and quench of 2 cells with the learned potential PET-MAD, 64 runs (162 atoms): 2,136 to 4,537 s each on 4 vCPUs (AMD EPYC, Intel Xeon).", "r²SCAN relaxation in our DFT code, 128 runs (162 atoms): 134 to 1,223 s each on 16 vCPUs (AMD EPYC, Intel Xeon).", "HSE06 single point in our DFT code, 4 runs (162 atoms): 414 to 756 s each on 16 vCPUs (AMD EPYC, Intel Xeon)."]}